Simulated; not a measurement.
{"property": "binding of a point defect to a dislocation", "host": "GaAs", "host_structure": "zinc-blende", "dislocation": "90° Shockley partial", "burgers_vector": "1/6⟨112⟩, 2.31 Å long", "line": "⟨110⟩", "glide_plane": "{111}", "core": "Ga core", "form": "glide set, with the double-period reconstruction", "defect": "Cr in place of Ga", "series": ["Substitutes for Ga, and its vacancy, at the 90° Shockley partial (Ga core; double period) in GaAs, by defect", "Cr in place of Ga at the dislocations of GaAs, by dislocation"], "definition": "The defect's energy in the perfect crystal less that at its best place found at the core, each over the same cell without it, so that a positive value means attraction. The defect is defined by the atoms added and removed, and may take any shape. The main value has the Fermi level at the middle of each method's own gap, and on each side the charge that HSE06 makes stable there, among those found. The cores' own bands keep their filling.", "cell": "A periodic cell of 576 atoms, 16.0 Å long along the line, has two straight dislocations of opposite sign, joined by a ribbon of intrinsic stacking fault. Each lies 20 Å from the nearest other, and the cell was strained to cancel its mean stress, except along the line. The two cores are chemically unlike, and can carry opposite charges, which shifts each one's electrostatic potential. One dislocation takes the defect.", "method": "Plane-wave PAW DFT in our DFT code, at 0 K, with no vibrations or spin–orbit coupling. Every run has a cutoff of 330 eV (the middle of its fade, and below the program's default for many elements), with our DFT code's larger frozen core for As, and Gaussian smearing of 0.01 eV. r²SCAN relaxed the structures, at its own lattice. The values in HSE06 and a dielectric-dependent r²SCAN hybrid (8.6% exact exchange, which is 1/ε∞ in r²SCAN) are single points on those. Each supercell's energy follows our DFT code's search for lower electronic states, magnetic ones included. The reference is a perfect supercell of 576 atoms with the same length along the line. Forces are under 0.02 eV/Å, at the k-point (¼, ¼, ¼). Charged cells have Kumagai and Oba's correction, with r²SCAN's static permittivity (a mean of 13.7), and the two cells are aligned by the potential at the atoms farthest from the cores. A charge counts only where our own test finds its carriers bound to the defect, and not spread through the cell or along a core. A carrier that only a hybrid's own relaxation would trap is missed.", "search": "At the core the learned potential PET-OMat made 64 relaxations, from unlike sites and from random leaps. At each charge of the main search another learned potential relaxed 44 starts. DFT relaxed 22 structures: the lowest of those and some sites picked for their strain or bonding, and at other charges its own lowest and some with a bond opened. The perfect crystal was searched likewise, with 5 in DFT. At the charge +2 at the core, HSE06 was also run on a structure of higher spin (4 As + 2 Ga at 2.57–2.98 Å, 2.2 Å from the core's middle), which in r²SCAN has 5 μB and lies 0.11 eV above the best. Each hybrid that ran at that charge takes the lower of the two, which in HSE06 is that structure. At the charge 0 at the core, HSE06 was also run on a structure of higher spin (4 As + 1 Ga at 2.55–2.96 Å, 2.4 Å from the core's middle), which in r²SCAN has 5 μB and lies 0.23 eV above the best. Each hybrid that ran at that charge takes the lower of the two, which in HSE06 is that structure.", "known_errors": "This kind of calculation missed its small check against measurements. In Si, r²SCAN binds neutral O 44% and neutral B 90% more strongly than measured, and neutral Au 53% more weakly, though measurements average over sites. A weaker check of sites, mostly against images of nitride alloys, passed with 9 of 10: in eight cases in GaN, AlN and diamond (four from one experiment) r²SCAN puts the solute on the observed side of the core, as its size alone would, and in GaN it picks the dislocation that gathers more Al, but not the one that gathers more Mg. Binding energies in other hosts, and the charge levels, are unchecked. In 15 repeats, a cell with 1.8 times the atoms changed r²SCAN's binding by 0.025 eV (3%) on average, and by up to 0.08 eV (20%) for a charged dopant in GaAs. In 5, a longer line changed it by 0.016 eV (1%) on average. In 29 random cases, two searches from different seeds, one twice as wide and neither with exchanges of atoms, gave main values within 0.05 eV in 25. For a vacancy and an interstitial in SiC they differed by 0.6 and 0.7 eV (19 and 66%). In 6 cases the energy at some charge differed by over 0.1 eV, so the other charges and the levels are less sure. On 67 bindings in 14 semiconductors, r²SCAN in VASP differed by 0.024 eV (2%) on average, and at most by 0.18 eV (43%), for Cu in InP. That leaves out five in which VASP ended in another spin state, and those in which it gave no value. In 58 tests of r²SCAN, PBEsol and RPBE on small cells, these settings gave forces within 0.5% of those at 600 eV with the default cores.", "doubts": ["A charged defect's binding here includes the electrostatic potential of a charged line, which depends on the distance to the other core, and in a real crystal on its screening."], "charge": {"at_the_core": 1, "in_the_perfect_crystal": -1}, "binding_energy_eV": {"r²SCAN": 0.69, "HSE06": 0.71, "dielectric-dependent r²SCAN hybrid": 0.66}, "agreement": "All find attraction. They span 0.05 eV, or 7% of their mean size.", "by_charge": {"+3": {"r²SCAN at the core": "4 As + 1 Ga at 2.51–2.99 Å, 4.0 μB, but not stable while the clean core is neutral, so the core itself may hold these carriers", "r²SCAN in the perfect crystal": "not calculated"}, "+2": {"r²SCAN at the core": "4 As + 1 Ga at 2.49–3.05 Å, 3.0 μB, but not stable while the clean core is neutral, so the core itself may hold these carriers", "r²SCAN in the perfect crystal": "not calculated"}, "+1": {"r²SCAN at the core": "4 As + 1 Ga at 2.50–3.03 Å, 4.0 μB", "r²SCAN in the perfect crystal": "4 As at 2.43 Å, 2.0 μB", "binding_eV": {"r²SCAN": 0.82, "HSE06": 1.36}}, "0": {"r²SCAN at the core": "4 As at 2.45–2.54 Å, 3.0 μB", "r²SCAN in the perfect crystal": "4 As at 2.44–2.46 Å, 3.0 μB", "binding_eV": {"r²SCAN": 0.53, "HSE06": 0.63}}, "−1": {"r²SCAN at the core": "4 As at 2.48–2.55 Å, 4.0 μB", "r²SCAN in the perfect crystal": "4 As at 2.46–2.48 Å, 4.0 μB", "binding_eV": {"r²SCAN": 0.47, "HSE06": 0.5}}, "−2": {"r²SCAN at the core": "not calculated", "r²SCAN in the perfect crystal": "4 As at 2.47 Å, 5.0 μB, and metastable, as freeing carriers to a band gains 0.27 eV"}}, "charge_levels": {"about": "Transitions between the charges that count, in eV above the perfect crystal's valence edge, so with no shallow, hydrogen-like ones. HSE06 has only the charges that r²SCAN makes stable, or nearly so, in or near its gap, at the core or in the crystal. The core's are given only within the window in which the clean core stays neutral, as judged by the clean array's bands and by opening a bond to trap two carriers. Here it's narrowed by a deeper trap, which separate runs found by relaxing a guest's charged form without the guest.", "r²SCAN": {"crystal's_gap": 0.96, "in_the_perfect_crystal": {"+1/0": 0.17, "0/−1": 0.65}, "window": [0.25, 0.82], "at_the_core": {"+1/0": 0.46, "0/−1": 0.71}, "binding_eV_with_the_Fermi_level_at_the_window's_ends": [0.74, 0.47]}, "HSE06": {"crystal's_gap": 1.36, "in_the_perfect_crystal": {"+1/0": 0.09, "0/−1": 0.62}, "window": [0.48, 1.19], "at_the_core": {"+1/−1": 0.78}, "binding_eV_with_the_Fermi_level_at_the_window's_ends": [0.97, 0.5]}}, "by_place": {"about": "r²SCAN's binding at each unlike place that it relaxed, with the charge 0 there and in the perfect crystal.", "columns": ["x from the core's middle (Å)", "y", "the clean site's volume (% over the crystal's)", "nearest atoms", "binding (eV)"], "rows": [[-0.2, -2.7, 6.9, "4 As at 2.45–2.54 Å", 0.53], [0.0, -2.6, 5.7, "4 As at 2.44–2.58 Å", 0.5], [-0.6, 0.4, -0.3, "3 As + 1 Ga at 2.40–2.60 Å", 0.35], [2.4, 0.4, 3.8, "4 As + 1 Ga at 2.55–2.96 Å, with 5 μB, for 3 in the crystal", 0.31], [-1.1, 3.8, -4.9, "4 As at 2.43–2.44 Å", 0.22], [9.2, -9.4, 0.1, "4 As at 2.44–2.46 Å", 0.04, "between the dislocations"], [2.3, 3.7, -5.1, "4 As at 2.41–2.43 Å", 0.04]]}, "structures_in_r²SCAN": {"about": "Of the main states. Atoms are given in Å from the guest, with z along the line, and at the core y normal to {111}. The crystal's nearest neighbours are 2.45 Å apart. A Löwdin charge depends on its basis, and suits only a comparison of the two places.", "clean_core": {"period_ang": 8.02, "in_8.02_ang_of_line": {"rings_of_3_4_5_or_7_atoms": {"5": 4, "7": 8}, "atoms_without_their_four_usual_neighbours": {"Ga bonded to 3 As and 1 Ga": 4}}, "shortest_and_longest_bonds_ang": {"Ga–As": [2.4, 2.6], "Ga–Ga": [2.47, 2.47]}, "least_and_greatest_bond_angle_deg": [92, 136]}, "at_the_core": {"ang_from_the_core's_middle": 2.5, "side": "level with its middle", "clean_site's_Voronoi_volume_percent_over_the_crystal's": 3.8, "clean_site's_neighbours": {"As": 3, "Ga": 1}, "electron's_potential_energy_at_the_clean_site_over_the_far_atoms'_eV": 0.72, "nearest_atoms": "4 As + 1 Ga at 2.50–3.03 Å", "ang_off_its_site": 0.49, "host_atoms_that_moved_over_0.3_bonds": 0, "Lowdin_charge_e": 0.89, "moment_added_to_the_cell_muB": 4.0, "guest's_Hirshfeld_moment_muB": 3.69, "charge_correction_eV": 0.06, "atoms": ["Cr 0.00 0.00 0.00", "As 0.77 2.38 -0.03", "As 1.47 -0.77 1.89", "As 1.46 -0.79 -1.92", "Ga -2.19 0.24 1.74", "As -2.90 -0.79 -0.38", "Ga -0.25 3.23 -2.08", "Ga -0.27 3.33 1.96", "Ga 1.15 -3.24 1.92", "Ga 1.17 -3.24 -2.04", "Ga 0.58 -0.05 4.02", "Ga 0.61 -0.09 -4.07", "As -2.59 2.60 1.94", "Ga -2.59 -3.25 -0.11", "As -2.56 2.51 -2.15", "Ga -3.14 0.21 -2.80", "As -1.74 -0.89 3.83", "Ga 3.85 -0.04 1.93", "Ga 3.83 -0.06 -2.02"]}, "in_the_perfect_crystal": {"nearest_atoms": "4 As at 2.46–2.48 Å", "ang_off_its_site": 0.06, "host_atoms_that_moved_over_0.3_bonds": 0, "Lowdin_charge_e": 0.86, "moment_added_to_the_cell_muB": 4.0, "guest's_Hirshfeld_moment_muB": 3.57, "charge_correction_eV": 0.05, "atoms": ["Cr 0.00 0.00 0.00", "As 1.15 -0.86 -2.00", "As -2.31 -0.86 -0.12", "As 1.25 -0.86 1.95", "As 0.03 2.48 -0.05", "Ga -3.43 -0.04 1.90", "Ga 0.07 -0.04 3.93", "Ga -1.12 3.28 1.93", "Ga 3.45 -0.04 -2.03", "Ga 0.03 -0.04 -4.01", "Ga 2.31 3.28 -0.03", "Ga -1.13 3.28 -2.03", "Ga 1.21 -3.28 1.98", "Ga -2.32 -3.28 -0.06", "Ga 3.52 -0.04 2.00", "Ga -3.49 -0.04 -2.06", "Ga 1.18 -3.29 -2.05"]}}, "run_times": ["r²SCAN relaxation of the host alone in the dipole's cell, with a search for lower electronic states, in our DFT code (576 atoms): 49 s on one H100.", "a search of a defect's sites and shapes, with the learned potential PET-OMat, 2 runs (576 atoms): 223 to 271 s each on 16 vCPUs (AMD EPYC).", "r²SCAN relaxation of the defect in the dipole's cell, with a search for lower electronic states, in our DFT code, 13 runs (576 atoms): 74 to 131 s each on one H200.", "relaxations with a learned potential, and not DFT, 9 runs (576 atoms): 5 to 9 s each on one shared H100.", "r²SCAN relaxation of the defect in the dipole's cell, with a search for lower electronic states, in our DFT code, 9 runs (576 atoms): 92 to 326 s each on one H100.", "r²SCAN relaxation of the host after the guest has left, in the dipole's cell, with a search for lower electronic states, in our DFT code, 5 runs (576 atoms): 52 to 95 s each on one H100.", "HSE06 single point of the defect in the dipole's cell, with a search for lower electronic states, in our DFT code, 5 runs (576 atoms): 145 to 654 s each on one H100.", "HSE06 single point of the host alone in the dipole's cell, with a search for lower electronic states, in our DFT code (576 atoms): 87 s on one H200.", "HSE06 single point of the defect in the dipole's cell, with a search for lower electronic states, in our DFT code, 2 runs (576 atoms): 292 to 325 s each on one H200.", "r²SCAN relaxation of carriers that the clean core traps, in the dipole's cell, with a search for lower electronic states, in our DFT code, 2 runs (576 atoms): 49 to 93 s each on one H200.", "HSE06 single point of carriers that the clean core traps, in the dipole's cell, with a search for lower electronic states, in our DFT code (576 atoms): 87 s on one H200.", "dielectric-dependent r²SCAN hybrid single point of the defect in the dipole's cell, with a search for lower electronic states, in our DFT code (576 atoms): 363 s on one H100.", "dielectric-dependent r²SCAN hybrid single point of the host alone in the dipole's cell, with a search for lower electronic states, in our DFT code (576 atoms): 120 s on one H200.", "r²SCAN relaxation of the host alone in the perfect supercell, with a search for lower electronic states, in our DFT code (576 atoms): 41 s on one H100.", "r²SCAN relaxation of the defect in the perfect supercell, with a search for lower electronic states, in our DFT code, 5 runs (576 atoms): 138 to 181 s each on one H200.", "HSE06 single point of the defect in the perfect supercell, with a search for lower electronic states, in our DFT code, 3 runs (576 atoms): 120 to 516 s each on one H200.", "HSE06 single point of the host alone in the perfect supercell, with a search for lower electronic states, in our DFT code (576 atoms): 87 s on one H200.", "HSE06 single point of the defect in the perfect supercell, with a search for lower electronic states, in our DFT code (576 atoms): 365 s on one H100.", "dielectric-dependent r²SCAN hybrid single point of the defect in the perfect supercell, with a search for lower electronic states, in our DFT code (576 atoms): 450 s on one H200.", "dielectric-dependent r²SCAN hybrid single point of the host alone in the perfect supercell, with a search for lower electronic states, in our DFT code (576 atoms): 114 s on one H200."]}